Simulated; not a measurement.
{"material": "amorphous SiO₂/largely crystalline HfO₂ with an oxide layer of 75% Lu and 25% Ti", "family": "dipole layers between amorphous silica and largely crystalline hafnia", "design": {"dopant": "Lu", "codopant": "Ti", "share": 25}, "added_cations_1e14_per_cm2": {"Lu": 5.44, "Ti": 1.81}, "method": "Learned potentials made this structure. NEP89 quenched the two films, and PET-MAD relaxed them, and then, with every mass set to 25 u, melted the middle of the stack at 5000 K, held it at 3200 K for 4.5 ps, cooled it to 1400 K in 9 ps and then to 100 K, and relaxed it. r²SCAN at 500 eV (PAW, Γ point, dipole correction) then relaxed it for up to 12 steps, towards 0.12 eV/Å. Atoms tagged 0 stayed where the potentials put them, and those tagged 2 moved as one body. The undoped stacks' and crystalline oxides' values were calculated beforehand in the DFT code, with the same PAW files. A threshold shift is the vacuum step of a blank, which is the same stack with a layer of HfO₂, less this stack's.", "check_against_measurements": "This method missed its check: for six elements, differences between mean shifts were 0.32 V off, where 0.25 was allowed and predicting no change gives 0.44. That supports a large change's direction, and not its size. The other quantities are unchecked. No measured shift was compared for Lu. Measured with Ti alone, in other stacks: about +0.25 V for 1 nm of its oxide (Maeng et al., Applied Physics Letters 96, 082905, 2010).", "limits": "There is no silicon channel, gate metal or fixed charge, and the layer was put at the interface by hand. The potentials have no explicit long-range electrostatics. PET-MAD's energies favour large dipoles more than r²SCAN's do, so it probably exaggerates differences between layers. The slab's free faces can set its gap. The melt's height is fixed by an assumed volume for each oxide, which the added thickness mostly repeats.", "note": "This is one small glass. Its step scatters from glass to glass by 0.6 to 1.2 V, depending on the layer, so only the mean of many is a prediction. A state's shares are as the DFT code divides it among the atoms, and another division would give other shares.", "zero_of_the_shifts": "The blank only adds HfO₂ to HfO₂, which should shift nothing, yet its vacuum step lies 0.26 ± 0.05 V from that of the stack with no layer, for an unknown cause. So the zero of these shifts is unsure by about that much, and those from the blank were mostly more negative than the measured ones. This layer's mean shift is negative from the blank and positive from the stack with no layer, so the calculation doesn't show which way it moves a threshold.", "threshold_shift_of_all_cells_V": {"mean": -0.221, "standard_error": 0.071, "cells": 128, "mean_from_the_stack_with_no_layer": 0.044}, "r2SCAN": {"vacuum_step_hafnia_less_silica_eV": -0.097, "slab_gap_eV": 3.533, "highest_filled_state_shares": {"O": 0.9, "Si": 0.01, "Hf": 0.01, "Lu": 0.07, "Ti": 0.02}, "lowest_empty_state_shares": {"O": 0.23, "Si": 0.0, "Hf": 0.05, "Lu": 0.01, "Ti": 0.71}, "threshold_shift_V": -1.765, "largest_force_left_eV_per_angstrom": 0.117, "dopants": {"Lu": {"effective_coordination_number": 4.87, "oxygen_bond_angstrom": 2.197, "share_of_its_oxygens_on_Si": 0.58, "share_of_its_oxygens_on_Hf": 0.38}, "Ti": {"effective_coordination_number": 4.57, "oxygen_bond_angstrom": 1.883, "share_of_its_oxygens_on_Si": 0.2, "share_of_its_oxygens_on_Hf": 0.5}}, "Si_O_Si_bridges": 39, "oxygens_on_one_Si": 17, "O_O_bonds": 0}, "structure_from_the_learned_potentials": {"cell_angstrom": [10.5, 10.5, 29.0], "elements": "O O O O Si O Si O O O O O Si O O Si Si Si O Si Si O O O Si O Si O O Si O O O Si O O O O O Si Si O O Si O O O O O Si Si O O O O O O Si Si O Si O O O Si Si O O Si O O Si O Hf Hf O O O O O O O O O O O O Hf O O Hf Hf O O O Hf Hf O O Hf O Hf Hf O Hf Hf Hf Hf O O Hf O Hf O O O O O O O O O O Hf O O O O Hf Hf Hf Hf O O O O Hf O Hf O O Hf O O Lu O Lu Ti O O O O O Lu Lu Lu O Lu O O O O Ti O O", "tags": "010011110010000101000110111100010010000011101100100010111111000110101101212112222211122112221222111211121121112222121111211121222112122222212111111111111111111111111", "positions_angstrom": [[7.958, 3.794, 7.718], [6.405, 9.003, 10.095], [5.118, 6.359, 5.418], [9.864, 5.05, 6.167], [2.955, 9.478, 9.784], [0.543, 2.905, 9.616], [2.938, 3.705, 11.305], [9.014, 1.344, 14.426], [9.252, 0.925, 7.869], [0.346, 1.408, 5.736], [3.026, 2.211, 11.936], [6.62, 9.999, 7.732], [1.799, 3.466, 8.68], [5.679, 4.941, 7.506], [5.818, 0.955, 5.558], [10.465, 7.569, 12.19], [1.825, 1.175, 6.414], [6.827, 10.265, 11.156], [1.164, 7.209, 6.624], [4.845, 2.131, 6.109], [5.746, 4.946, 5.874], [6.641, 3.564, 9.829], [7.722, 2.631, 12.287], [1.703, 10.051, 6.419], [0.092, 3.442, 11.056], [9.909, 7.834, 19.982], [7.479, 6.694, 11.854], [8.72, 6.813, 15.556], [5.318, 7.782, 7.747], [0.31, 5.913, 7.198], [3.46, 8.271, 6.072], [2.29, 0.148, 18.493], [8.858, 8.914, 8.898], [5.643, 9.071, 8.68], [3.461, 8.545, 11.011], [2.117, 8.838, 8.498], [7.311, 4.863, 5.409], [4.976, 3.59, 5.357], [1.847, 2.175, 7.702], [2.095, 8.552, 6.899], [9.236, 7.4, 9.494], [8.862, 7.158, 12.643], [7.805, 0.618, 10.056], [9.296, 1.217, 6.239], [1.384, 4.253, 11.566], [3.069, 3.698, 9.628], [4.357, 10.012, 8.998], [9.771, 6.56, 8.224], [7.888, 6.84, 10.256], [6.4, 3.652, 8.19], [5.002, 7.804, 6.147], [8.697, 2.614, 5.663], [10.423, 7.385, 10.563], [8.28, 0.032, 5.69], [10.283, 2.258, 12.212], [9.218, 3.945, 14.091], [7.04, 5.079, 11.982], [8.366, 10.41, 8.761], [9.014, 2.516, 13.357], [0.866, 6.415, 12.869], [6.719, 10.214, 6.094], [3.318, 1.574, 5.836], [5.481, 2.404, 7.619], [0.369, 9.065, 12.493], [2.123, 1.053, 17.162], [8.514, 4.124, 6.221], [1.973, 0.14, 10.265], [6.064, 8.851, 5.47], [7.619, 3.785, 11.13], [7.653, 9.665, 12.356], [1.253, 4.799, 7.931], [1.73, 5.725, 14.084], [6.29, 2.608, 21.819], [9.068, 6.06, 19.496], [7.754, 2.606, 23.212], [5.558, 0.723, 11.451], [8.585, 1.003, 18.033], [1.036, 6.109, 21.822], [1.037, 9.613, 21.819], [1.039, 2.612, 21.829], [9.012, 9.622, 21.621], [3.801, 7.862, 23.578], [4.587, 0.935, 19.93], [4.008, 4.735, 11.861], [10.027, 3.415, 17.433], [6.607, 4.354, 23.641], [3.764, 9.623, 21.622], [9.293, 0.261, 16.162], [0.682, 5.863, 15.359], [3.799, 4.36, 23.589], [5.177, 7.857, 22.112], [7.759, 6.106, 23.211], [7.419, 4.397, 16.434], [1.362, 7.861, 23.631], [9.015, 2.61, 21.63], [5.171, 0.859, 22.111], [3.879, 2.786, 19.41], [2.273, 2.659, 17.781], [3.091, 6.727, 14.096], [10.421, 0.862, 22.114], [4.941, 3.154, 17.704], [3.561, 6.128, 19.467], [9.247, 9.737, 19.382], [6.612, 7.857, 23.637], [1.132, 4.448, 18.226], [3.592, 9.556, 19.474], [7.759, 9.61, 23.208], [9.153, 2.589, 19.121], [7.359, 9.201, 19.208], [10.167, 0.956, 20.016], [2.509, 6.109, 23.208], [6.286, 9.608, 21.822], [2.508, 2.61, 23.216], [9.046, 4.361, 23.585], [7.765, 4.036, 19.208], [1.355, 0.859, 23.64], [4.965, 8.196, 15.306], [2.619, 5.597, 17.573], [9.83, 9.129, 15.032], [5.039, 4.434, 19.924], [9.046, 0.858, 23.586], [10.213, 6.038, 17.788], [9.903, 9.174, 17.598], [9.212, 4.918, 15.843], [6.604, 0.859, 23.637], [2.576, 7.822, 19.523], [3.797, 0.862, 23.585], [1.358, 4.363, 23.643], [10.424, 7.862, 22.109], [6.265, 4.693, 17.966], [0.089, 7.746, 16.302], [10.423, 4.358, 22.117], [5.081, 7.82, 20.056], [9.014, 6.112, 21.625], [9.051, 7.863, 23.578], [3.766, 6.106, 21.625], [2.508, 9.613, 23.206], [3.764, 2.614, 21.63], [5.171, 4.355, 22.116], [2.47, 4.343, 19.767], [6.288, 6.105, 21.826], [3.716, 6.902, 16.148], [4.973, 6.438, 17.907], [2.048, 8.015, 16.332], [1.314, 0.417, 12.147], [0.737, 0.901, 16.408], [5.279, 10.194, 15.957], [4.486, 1.177, 12.922], [4.863, 2.72, 14.009], [3.465, 1.026, 16.22], [2.34, 4.248, 14.323], [4.864, 9.214, 17.903], [7.378, 6.536, 18.575], [5.192, 4.89, 13.487], [3.667, 3.278, 15.758], [7.839, 8.589, 14.251], [6.248, 7.26, 12.774], [4.134, 8.534, 13.059], [5.368, 10.335, 13.855], [9.167, 4.192, 10.807], [3.05, 10.44, 13.184], [7.394, 9.931, 15.892], [6.172, 8.034, 18.628], [4.709, 5.14, 15.566], [10.309, 4.366, 19.895]]}, "structure_after_r2SCAN": {"cell_angstrom": [10.5, 10.5, 29.0], "elements": "O O O O Si O Si O O O O O Si O O Si Si Si O Si Si O O O Si O Si O O Si O O O Si O O O O O Si Si O O Si O O O O O Si Si O O O O O O Si Si O Si O O O Si Si O O Si O O Si O Hf Hf O O O O O O O O O O O O Hf O O Hf Hf O O O Hf Hf O O Hf O Hf Hf O Hf Hf Hf Hf O O Hf O Hf O O O O O O O O O O Hf O O O O Hf Hf Hf Hf O O O O Hf O Hf O O Hf O O Lu O Lu Ti O O O O O Lu Lu Lu O Lu O O O O Ti O O", "tags": "010011110010000101000110111100010010000011101100100010111111000110101101212112222211122112221222111211121121112222121111211121222112122222212111111111111111111111111", "positions_angstrom": [[7.958, 3.794, 7.718], [6.402, 9.082, 10.101], [5.118, 6.359, 5.418], [9.864, 5.05, 6.167], [2.943, 9.525, 9.751], [0.551, 2.922, 9.628], [2.904, 3.934, 11.216], [8.887, 1.705, 14.351], [9.252, 0.925, 7.869], [0.346, 1.408, 5.736], [2.937, 2.455, 11.88], [6.62, 9.999, 7.732], [1.799, 3.466, 8.68], [5.679, 4.941, 7.506], [5.818, 0.955, 5.558], [10.42, 7.792, 12.104], [1.825, 1.175, 6.414], [6.77, 10.439, 11.083], [1.164, 7.209, 6.624], [4.845, 2.131, 6.109], [5.746, 4.946, 5.874], [6.6, 3.668, 9.816], [7.71, 2.818, 12.189], [1.703, 10.051, 6.419], [0.076, 3.64, 10.98], [9.846, 8.358, 19.751], [7.454, 6.873, 11.776], [8.746, 7.173, 15.354], [5.318, 7.782, 7.747], [0.31, 5.913, 7.198], [3.46, 8.271, 6.072], [2.201, 0.675, 18.303], [8.858, 8.914, 8.898], [5.643, 9.071, 8.68], [3.423, 8.596, 10.973], [2.117, 8.838, 8.498], [7.311, 4.863, 5.409], [4.976, 3.59, 5.357], [1.847, 2.175, 7.702], [2.095, 8.552, 6.899], [9.239, 7.418, 9.464], [8.809, 7.419, 12.532], [7.793, 0.701, 9.985], [9.296, 1.217, 6.239], [1.353, 4.526, 11.39], [3.091, 3.761, 9.563], [4.357, 10.012, 8.998], [9.771, 6.56, 8.224], [7.86, 6.897, 10.177], [6.4, 3.652, 8.19], [5.002, 7.804, 6.147], [8.697, 2.614, 5.663], [10.431, 7.469, 10.507], [8.28, 0.032, 5.69], [10.278, 2.514, 12.177], [9.211, 4.288, 13.888], [7.044, 5.257, 11.927], [8.364, 10.408, 8.749], [8.988, 2.82, 13.252], [0.79, 6.645, 12.815], [6.719, 10.214, 6.094], [3.318, 1.574, 5.836], [5.481, 2.404, 7.619], [0.344, 9.292, 12.339], [2.04, 1.536, 16.948], [8.514, 4.124, 6.221], [2.02, 0.251, 10.178], [6.064, 8.851, 5.47], [7.611, 3.972, 11.056], [7.577, 9.892, 12.311], [1.253, 4.799, 7.931], [1.717, 6.01, 13.982], [6.224, 3.158, 21.561], [9.003, 6.586, 19.248], [7.688, 3.156, 22.954], [5.501, 0.922, 11.267], [8.539, 1.488, 17.827], [0.971, 6.658, 21.564], [0.971, 10.163, 21.561], [0.974, 3.161, 21.571], [8.946, 10.171, 21.363], [3.735, 8.412, 23.32], [4.541, 1.47, 19.679], [3.991, 4.979, 11.695], [9.97, 3.92, 17.199], [6.541, 4.904, 23.383], [3.698, 10.172, 21.365], [9.235, 0.636, 16.019], [0.728, 6.145, 15.304], [3.733, 4.91, 23.331], [5.111, 8.406, 21.854], [7.693, 6.655, 22.953], [7.375, 4.822, 16.174], [1.296, 8.411, 23.373], [8.949, 3.159, 21.372], [5.105, 1.408, 21.853], [3.82, 3.308, 19.174], [2.226, 3.159, 17.503], [3.081, 7.004, 13.925], [10.355, 1.411, 21.856], [4.919, 3.615, 17.487], [3.514, 6.66, 19.24], [9.207, 10.256, 19.164], [6.546, 8.406, 23.379], [1.09, 4.966, 17.98], [3.537, 10.081, 19.239], [7.693, 10.16, 22.95], [9.082, 3.111, 18.902], [7.312, 9.72, 18.975], [10.126, 1.494, 19.77], [2.443, 6.658, 22.95], [6.22, 10.158, 21.564], [2.442, 3.16, 22.958], [8.981, 4.91, 23.327], [7.696, 4.564, 18.937], [1.289, 1.408, 23.382], [4.982, 8.576, 15.137], [2.586, 6.136, 17.387], [9.747, 9.52, 14.857], [4.974, 4.973, 19.658], [8.98, 1.408, 23.328], [10.195, 6.568, 17.606], [9.915, 9.615, 17.411], [9.195, 5.262, 15.633], [6.538, 1.408, 23.379], [2.531, 8.354, 19.268], [3.731, 1.411, 23.327], [1.292, 4.912, 23.385], [10.358, 8.411, 21.851], [6.198, 5.204, 17.683], [0.079, 8.163, 16.119], [10.357, 4.908, 21.859], [5.045, 8.352, 19.801], [8.948, 6.661, 21.367], [8.985, 8.412, 23.32], [3.7, 6.656, 21.367], [2.442, 10.163, 22.948], [3.698, 3.163, 21.372], [5.105, 4.905, 21.858], [2.4, 4.854, 19.531], [6.222, 6.654, 21.568], [3.678, 7.305, 15.957], [4.933, 6.954, 17.676], [2.021, 8.468, 16.006], [1.314, 0.655, 12.031], [0.66, 1.367, 16.188], [5.236, 10.624, 15.777], [4.481, 1.46, 12.768], [4.867, 3.026, 13.831], [3.392, 1.442, 16.017], [2.34, 4.537, 14.142], [4.782, 9.713, 17.676], [7.338, 7.056, 18.275], [5.146, 5.231, 13.331], [3.677, 3.628, 15.577], [7.754, 8.863, 14.214], [6.194, 7.43, 12.655], [4.139, 8.8, 12.957], [5.39, 10.674, 13.691], [9.151, 4.369, 10.673], [3.063, 10.671, 13.035], [7.33, 10.254, 15.83], [6.142, 8.558, 18.368], [4.71, 5.523, 15.428], [10.241, 4.881, 19.643]]}, "run_times": ["melt and quench of 2 cells with the learned potential PET-MAD, 64 runs (165 atoms): 2,186 to 5,502 s each on 4 vCPUs (AMD EPYC, Intel Xeon).", "r²SCAN relaxation, 128 runs (165 atoms): 105 to 862 s each on 16 vCPUs (AMD EPYC, Intel Xeon).", "HSE06 single point, 4 runs (165 atoms): 472 to 562 s each on 16 vCPUs (AMD EPYC)."]}